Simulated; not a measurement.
{"formula": "BiCd2O2(AsO4)", "space_group": "Cmc2_1", "property": "piezoelectric response", "method": {"name": "r²SCAN, from the Berry phases and stresses of strained cells, the Born charges and the vibrations at Γ, at 0 K", "program": "dft", "known_error": "In our tests of r²SCAN on three crystals like wurtzite, d₃₃ was 2 to 20% from the measured one, and a soft crystal's coefficients, or those whose electrons' and atoms' parts largely cancel, can be much further off."}, "notes": ["The coefficients are the independent ones of one domain, in Voigt's notation, with x along a and y in the plane of a and b. e is for a held strain, and d for a free crystal. Both change sign in the inverted crystal.", "The values leave out spin–orbit coupling."], "structure": {"cell": {"a": 8.658, "b": 11.981, "c": 5.462}, "sites": [["Bi", "4a", 0, 0.0943, 0], ["Cd", "8b", 0.1961, 0.3961, 0.0049], ["As", "4a", 0, 0.3172, 0.5444], ["O", "4a", 0, 0.3212, 0.2327], ["O", "4a", 0, 0.444, 0.6856], ["O", "8b", 0.1544, 0.0021, 0.2596], ["O", "8b", 0.1609, 0.2537, 0.6526]], "relaxed_in": "r²SCAN", "starting_structure": "a calculated one from the Materials Project"}, "values": {"largest_longitudinal_e_C_per_m2": 0.12, "largest_longitudinal_d_pC_per_N": 4.7, "largest_shear_d_pC_per_N": 14.3, "size_of_hydrostatic_d_pC_per_N": 11.0, "largest_longitudinal_g_mV_m_per_N": 28.2, "largest_thickness_coupling_k2_percent": 0.2, "largest_shear_thickness_coupling_k2_percent": 4.5, "largest_clamped_film_e31f_C_per_m2": 0.8, "largest_harvesting_figure_GPa": 4.1, "e_C_per_m2": {"e15": 0.0, "e24": 0.41, "e31": -0.34, "e32": -0.78, "e33": 0.06}, "d_pC_per_N": {"d15": -0.1, "d24": 14.1, "d31": -1.7, "d32": -14.0, "d33": 4.7}, "elastic_constants_GPa": {"C11": 145, "C12": 29.5, "C13": 68.2, "C22": 69.9, "C23": 52.3, "C33": 192, "C44": 29.4, "C55": 30.7, "C66": 9.9}}, "ground_state": {"method": "r²SCAN", "program": "dft", "energy_above_hull_meV_per_atom": 0, "magnetic_order": "none"}, "notes_on_the_results": {"notes": ["The longitudinal e is largest in size along (x, y, z) = (0.85, 0.00, 0.53), at −0.12 C/m². Of that, −0.10 comes from the electrons with the atoms held, and −0.02 from the atoms' shifts.", "A plate's most nearly longitudinal thickness vibration has a coupling k² of up to 0.2%, with the plate's normal along (x, y, z) = (0.00, 0.90, 0.43). Along it, the static permittivity with the cell held is 14.5, and the stiffness against stretching is 86 GPa. A shear thickness vibration's k² is up to 4.5%, with the normal along b. Its motion is along (x, y, z) = (0.00, 0.00, 1.00), with an e of 0.41 C/m² in size and a stiffness at zero field of 29.4 GPa. The static permittivity along that normal is 13.8.", "In a film that its substrate holds in the plane, the transverse coefficient e₃₁,f, which is the charge on its faces for a stretch in the plane, is up to 0.80 C/m² in size, with the film's normal along c. With that normal, e₃₁,f is −0.80 C/m² for a stretch along (x, y, z) = (0.00, 1.00, 0.00), against −0.36 for one across that. Of the −0.80, −0.21 comes from the electrons with the atoms held, and −0.59 from the atoms' shifts, to which the vibration at 98 cm⁻¹ (52% O, 26% Cd and 15% As, by kinetic energy) gives −0.98. The harvesting figure e₃₁,f²/ε is up to 4.1 GPa, with the normal along c, where the film's relative permittivity is 17.6.", "In size, the largest longitudinal d is 4.7 pC/N, along c. The largest voltage coefficient g of a plate with electrodes on its faces, which is d over the free crystal's permittivity, both along its normal, is 28.2 mV m/N, along c. The largest shear coefficient of any cut is 14.3 pC/N in size, with the field along (x, y, z) = (0.00, 0.92, 0.40), and the shear in a plane that contains the field. The hydrostatic coefficient, which is the polarisation that an equal pressure on all sides gives, is 11.0 pC/N in size. For a field along the polar axis, in whichever sense gives the larger result, the least of the three principal strain coefficients is −4.7 pC/N.", "The remaining notes are on the crystal's structure and ground state.", "Without spin–orbit coupling, a wide gap in r²SCAN of an oxide of Bi is typically within about 10% of the measured edge of absorption."]}, "run_times": {"this_property": ["r²SCAN DFPT Γ-point phonons, permittivity and Born charges with their ground state (20 atoms, 75 k-points, further k-points of its own for the field's response): 14 min on 4 vCPUs (Intel Xeon Platinum 8259CL).", "r²SCAN single point with Berry-phase polarisation, 7 runs (20 atoms, 80 k-points): 20 to 62 s each on 4 vCPUs, summing to 4.9 min.", "Together these used 75 vCPU-minutes."]}}